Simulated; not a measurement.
{"formula": "Cr2O3", "space_group": "R-3c", "property": "infrared spectrum", "method": {"name": "PBEsol+U (U = 2.8 eV on Cr), from the harmonic vibrations at Γ and the Born charges", "program": "dft", "known_error": "In our tests of r²SCAN on 200 measured infrared and Raman lines of 41 crystals, half of the frequencies were within 1.6% and nine in ten within 7%, soft ones worst, but no intensity was compared with a measurement; none of those tests was in PBEsol+U."}, "notes": ["By symmetry, the optical modes are 2A1g + 5Eg, seen in Raman spectra alone; 2A2u + 4Eu, seen in infrared spectra alone; and 2A1u + 3A2g, seen in neither.", "The lines are at their harmonic, transverse frequencies. Stability away from Γ wasn't calculated. Only some are described one by one, mostly the strongest. Intensities are areas, averaged over directions and for a mole of the formula as it's written. A relative one has the largest as 100, and is null where symmetry forbids the line. Brackets give the direction of the field that is absorbed. Only the main shares of the kinetic energy are given. A line with no motion named may still stretch bonds.", "The remaining notes are on the crystal's structure and ground state.", "In our tests on oxides, the gap in r²SCAN with a U missed measured ones by 0.5 eV on average, and was about as often too wide as too narrow.", "r²SCAN+U can choose the wrong magnetic order, or give one to a crystal that really has none."], "values": {"infrared_active_lines": 6, "strongest_line_cm-1": 532, "its_intensity_km_per_mol": 1626, "total_intensity_km_per_mol": 3681, "highest_polar_longitudinal_frequency_cm-1": 710, "lines": [{"frequency_cm-1": 257, "symmetry": "A2g", "relative_intensity": null, "raman_active": false, "kinetic_energy": "Cr 94%"}, {"frequency_cm-1": 299, "symmetry": "Eu (⊥ c)", "relative_intensity": 0, "raman_active": false, "kinetic_energy": "Cr 94%"}, {"frequency_cm-1": 403, "symmetry": "A2u (∥ c)", "relative_intensity": 10, "raman_active": false, "kinetic_energy": "O 87%"}, {"frequency_cm-1": 435, "symmetry": "Eu (⊥ c)", "relative_intensity": 0, "raman_active": false, "kinetic_energy": "O 94%"}, {"frequency_cm-1": 530, "symmetry": "A2u (∥ c)", "relative_intensity": 74, "raman_active": false, "kinetic_energy": "O 82%, Cr 18%", "motion": "stretches Cr–O"}, {"frequency_cm-1": 532, "symmetry": "Eu (⊥ c)", "relative_intensity": 100, "raman_active": false, "kinetic_energy": "O 80%, Cr 20%", "motion": "stretches Cr–O"}, {"frequency_cm-1": 609, "symmetry": "Eu (⊥ c)", "relative_intensity": 42, "raman_active": false, "kinetic_energy": "O 89%", "motion": "stretches Cr–O"}, {"frequency_cm-1": 658, "symmetry": "A2g", "relative_intensity": null, "raman_active": false, "kinetic_energy": "O 100%", "motion": "stretches Cr–O"}], "all_absorbing_lines_cm-1": [299, 403, 435, 530, 532, 609], "their_relative_intensities": [0, 10, 0, 74, 100, 42]}, "structure": {"cell": {"a": 4.966, "c": 13.635}, "sites": [["Cr", "12c", 0, 0, 0.1525], ["O", "18e", 0.3057, 0, 0.25]], "relaxed_in": "r²SCAN+U (U = 1 eV on Cr)", "starting_structure": "a measured one from the Crystallography Open Database"}, "ground_state": {"method": "r²SCAN+U", "program": "dft", "energy_above_hull_meV_per_atom": 0, "magnetic_order": "antiferromagnetic"}, "notes_on_the_results": {"notes": ["Perturbation theory here doesn't take r²SCAN+U with spin, so the crystal was relaxed again in PBEsol+U, with a U of 2.8 eV on Cr. These results are for that crystal, and the structure that is given is the one from which it began. The new cell is 0.6% smaller, and its gap on the k-mesh is 2.66 eV.", "The measured lines, matched by symmetry and order, are from Wu et al. (arXiv:2609.18332; at 18 K) and as quoted by Fechner et al. (arXiv:1707.03216).", "The Born charges, as means over directions and each element's atoms, are 3.06 for Cr and −2.04 for O."]}, "run_times": {"this_property": ["PBEsol+U single point, 2 runs (10 atoms, spin-polarised): 13 s (98 k-points) and 21 s (432 k-points) on 4 vCPUs (Intel Xeon).", "PBEsol+U relaxation (10 atoms, 98 k-points, spin-polarised, 5 steps): 22 s on 4 vCPUs (Intel Xeon).", "PBEsol+U single point with band energies, 3 runs (10 atoms, 432 k-points, spin-polarised): from 27 s (bands at 31 k-points) to 89 s (bands at 92 k-points) on 4 vCPUs (Intel Xeon), summing to 2.6 min.", "PBEsol+U DFPT Γ-point phonons, permittivity and Born charges with their ground state (10 atoms, 196 k-points, spin-polarised): 8.1 min on 16 vCPUs (Intel Xeon).", "Together these used 2.4 vCPU-hours."]}}